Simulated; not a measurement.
{"formula": "NaRhO2", "space_group": "R-3m", "property": "point defect", "of": {"defect": "interstitial H"}, "method": {"name": "HSE06 supercell at one k-point, with the atoms held where r²SCAN left them after a search in PBEsol, and corrected for its size", "program": "VASP 6.6.1, with our DFT code for the band gap and the permittivities, and pydefect 0.10.1 for the correction"}, "notes": ["Charges from +1 to −1 were calculated, in a supercell of 80 atoms whose images lie 10.3 Å apart. There, at one mean-value k-point, away from Γ, VASP relaxed eleven defect structures with PBEsol, and then, with r²SCAN, the best at each charge that the defect held. A relaxation stops, often at its first step in the second functional, once it is predicted to gain under 4 meV more in the first or 8 meV in the second, and that gain is counted. One that runs out of steps may have up to 50 meV left. The size correction (after Kumagai and Oba) uses a static permittivity of 6.0 to 11.0 by axis.", "Only its likeliest places were calculated, so a lower one may have been missed. Only the nearest neighbours are listed, so longer bonds may be left out.", "In such a compound of Rh, HSE06's gap may be too wide as well as too narrow, and the levels' depths err with it.", "The remaining notes are on the crystal's structure and ground state.", "In our tests on compounds of Rh, Ir, Pd, Pt or Au with oxygen or a halogen, the gap in r²SCAN was typically 30 to 50% narrower than HSE06's, which may itself be too wide."], "values": {"host_band_gap_eV": 3.22, "stable_charges": [1, 0, -1], "transition_levels": [{"charges": "+1/0", "above_valence_band_eV": 1.82, "below_conduction_band_eV": 1.39}, {"charges": "0/-1", "above_valence_band_eV": 2.56, "below_conduction_band_eV": 0.66}]}, "structure": {"cell": {"a": 3.116, "c": 15.318}, "sites": [["Na", "3a", 0, 0, 0], ["Rh", "3b", 0, 0, 0.5], ["O", "6c", 0, 0, 0.2337]], "relaxed_in": "r²SCAN", "starting_structure": "a measured one from the Crystallography Open Database"}, "ground_state": {"method": "r²SCAN", "program": "our DFT code", "energy_above_hull_meV_per_atom": 0, "magnetic_order": "none"}, "notes_on_the_results": {"notes": ["VASP then ran HSE06 on three of the defect's structures and on the perfect cell, with the atoms held. Those are the states that were stable in r²SCAN or might become so, and the hybrid hasn't tested any other charge. The valence-band top is the perfect cell's highest level, moved by r²SCAN's step from its k-point to the true top, and the gap of 3.2 eV is HSE06's by our DFT code.", "As the Fermi level rises through the gap, the defect's charge goes from +1 to 0, then −1. (+1/0) lies 1.82 eV above the valence-band top and 1.39 eV below the conduction-band bottom. (0/−1) lies 2.56 eV above the valence-band top and 0.66 eV below the conduction-band bottom.", "Counting from the valence-band top, the study from r²SCAN's energies, in the same gap, has (+1/0) at 1.78 eV; (0/−1) at 2.40 eV.", "At a charge of +1, it has 1 O at 0.97 Å. At a charge of 0, with one unpaired electron and 72% of the atoms' spin on one Rh, it has 1 O at 1.02 Å. At a charge of −1, it has 1 O at 1.29 Å and 1 Rh at 1.52 Å."], "on_the_method": {"known_error": "This sort of defect wasn't checked systematically, but donors' levels deeper than 0.1 eV were 0.3 eV from measured ones on average, and anion vacancies' 0.5 eV."}}, "run_times": {"this_property": ["Our DFT code, r²SCAN single point (4 atoms, 256 k-points): 4 s on 4 vCPUs (Intel Xeon).", "Our DFT code, HSE06 single point with band energies (4 atoms, 256 k-points, bands at 3 k-points): 19 s on 16 vCPUs (Intel Xeon).", "Our DFT code, r²SCAN single point with band energies (4 atoms, 500 k-points, bands at 4 k-points): 5 s on 4 vCPUs (Intel Xeon).", "Our DFT code, r²SCAN DFPT Γ-point phonons, permittivity and Born charges with their ground state (4 atoms, 432 k-points, further k-points of its own for the field's response): 22 s on 4 vCPUs (AMD EPYC).", "pydefect, finite-size charge corrections, 13 runs: 2 to 4 s each on 4 vCPUs (AMD EPYC), summing to 36 s.", "Its runs, timed or not, include those on the perfect crystal, and the semilocal search for the defect's structures."]}}